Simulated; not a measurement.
{"formula": "Ba2ReF8", "space_group": "C2/m", "property": "magnetic ground state among collinear orders", "method": {"name": "r²SCAN", "program": "dft", "known_error": "On insulators without a U in our tests, it told rightly whether a magnet has a net moment or is an antiferromagnet in 124 of 135, missed measured ordered moments by 0.4 μB on average, and gave an order to 9 of 22 that really have none. Its competing phases and elements may have used any of our builds. Put on one zero, their energies agreed within 0.13 meV per atom in nine of ten, but about one magnetic run in fifty ended in another state."}, "notes": ["The moments are spins alone, and a site's is that within a sphere whose radius is about 0.4 of its atom's shortest bond. That holds only a third to three quarters of a 4d or 5d ion's spin.", "A label such as F1 counts that element's sites, in the structure's order.", "The values with spin–orbit coupling rest on a further run, with no atom moved and the spins started along c. All the others leave it out.", "With spin–orbit coupling a gap in r²SCAN is usually too narrow, so it needn't be nearer the real one than the gap without.", "The magnetic orders were compared without spin–orbit coupling, which is strong on Re, and can change which is lowest."], "caution": "Some of these results are doubtful; see the notes after them.", "structure": {"cell": {"a": 10.742, "b": 8.02, "c": 4.936, "beta": 109.29}, "sites": [["Ba", "4i", 0.3359, 0, 0.6398], ["Re", "2a", 0, 0, 0], ["F", "4i", 0.1135, 0, 0.7647], ["F", "4i", 0.4116, 0, 0.1927], ["F", "8j", 0.1198, 0.1691, 0.2419]], "relaxed_in": "r²SCAN", "starting_structure": "a calculated one from the Alexandria database"}, "values": {"magnetic_order": "antiferromagnetic", "kind_of_order_is_decided_in_this_method": true, "net_moment_μB_per_formula_unit": 0.0, "site_moments_μB": {"Re": [1.46, -1.46], "F1": [0.08, -0.08], "F3": [0.06, -0.06]}, "with_spin_orbit": {"sizes_of_spin_moments_μB": {"Re": 1.42}}, "without_it_on_the_same_k_points": {"sizes_of_spin_moments_μB": {"Re": 1.46}}, "list_of_orders": [{"order": "the ground state's order (spins opposed in all of the Re–Re pairs at 4.94 Å and all at 6.70 Å)", "energy_meV_per_magnetic_atom": -0.6}, {"order": "spins opposed in all of the Re–Re pairs at 4.94 Å and half at 6.70 Å", "energy_meV_per_magnetic_atom": -0.5}, {"order": "spins opposed in all of the Re–Re pairs at 4.94 Å and none at 6.70 Å", "energy_meV_per_magnetic_atom": -0.4}, {"order": "spins opposed in none of the Re–Re pairs at 4.94 Å and all at 6.70 Å", "energy_meV_per_magnetic_atom": -0.1}, {"order": "parallel spins", "energy_meV_per_magnetic_atom": 0}]}, "ground_state": {"method": "r²SCAN", "program": "dft", "energy_above_hull_meV_per_atom": 43}, "notes_on_the_results": {"notes": ["By their coarse meshes of k-points, the list's energies can be several meV off.", "The lowest orders that were compared lie within 1 meV per magnetic atom of each other, so in this method the crystal would order only below about 10 K, if at all, unless other pairs of spins couple more strongly.", "Spins are opposed in all of the Re–Re pairs at 4.94 Å and in all at 6.70 Å.", "This is the lowest state found from seven collinear starts. The list's distances and energies, per Re, are from rougher runs with fewer k-points, on the structure relaxed from parallel spins. With the full k-points, and relaxed only where that promised a gain, this state lies 0.6 meV per Re below parallel spins. Relaxing this order promised next to no gain, so its structure is the one to which the parallel start relaxed. The list leaves out further states, from −0.1 up.", "Without a U, the gap in r²SCAN of a compound with moments on an open d shell can be several times too narrow."]}}